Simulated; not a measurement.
{"formula": "Y3Ag2Zn2", "space_group": "C2/m", "property": "Bader charges", "method": {"name": "r²SCAN, with Bader's analysis of the density", "program": "our DFT code", "known_error": "In our tests on over 100 crystals, our DFT code's and VASP's mean charges of an element differed by 0.01 e in the median, and by about 0.3 e at most, in perchlorates, where our DFT code's match a calculation with all the electrons."}, "notes": ["Sites are numbered by element in the order of the structure's list, and are given only where an element's atoms differ by 0.05 e or more.", "A Bader charge is not an oxidation state: in a salt it's usually smaller, and in an alloy it also counts how the atoms share the space.", "Our own script averages the atoms' charges, and gives any maximum of the density on a bond between two like atoms of a non-metal or metalloid to those atoms.", "Electrons between the atoms, as in an electride, count as an atom's unless the density has a maximum there."], "values": {"mean_charges_e": {"Y": 1.52, "Ag": -1.54, "Zn": -0.74}, "charges_of_unlike_sites_e": {"Y1": 1.41, "Y2": 1.58}, "mean_basin_volumes_Å3": {"Y": 18.1, "Ag": 30.2, "Zn": 20.6}}, "structure": {"cell": {"a": 10.311, "b": 4.767, "c": 6.521, "beta": 103.38}, "sites": [["Y", "2a", 0, 0, 0], ["Y", "4i", 0.3501, 0, 0.27], ["Ag", "4i", 0.3434, 0, 0.7557], ["Zn", "4i", 0.1055, 0, 0.4481]], "relaxed_in": "r²SCAN", "starting_structure": "a calculated one from the Alexandria database"}, "ground_state": {"method": "r²SCAN", "program": "our DFT code", "energy_above_hull_meV_per_atom": 81, "magnetic_order": "none"}, "run_times": {"this_property": ["Our DFT code, r²SCAN single point with Bader charges (7 atoms, 576 k-points): 19 s on 16 vCPUs (Intel Xeon)."]}}